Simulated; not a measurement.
{"film": "amorphous In–Zn oxide (In:Zn = 1:5)", "defect": "two H in an oxygen vacancy", "method": "Plane-wave PAW DFT in VASP 6.6.1, with the potentials In_d, Ga_d_GW, Zn, O and H, at 450 eV, in a periodic amorphous cell of about 72 metal atoms, made self-consistent at the one k-point (¼, ¼, ¼). Each run begins with a rough one in PBEsol, which in a charged cell gives a BRMIX warning, as it starts from neutral atoms. Every run is a single point at a structure that r²SCAN relaxed in our DFT code, in a cell that a learned potential had quenched. A defect's structure is a minimum from a search about one site. It needn't be the lowest there, nor its charge the stable one. The cell has one defect for about 100 O, and a uniform background cancels any charge. Its O are matched to the perfect film's by the least movement, which also names any vacant site, and a distance from the defect is from the nearest of that site and its H. r²SCAN and LAK are meta-GGAs, and HSE06 is a screened hybrid. A shift is a core electron's binding energy, as XPS sees it, less its element's mean in the perfect cell. An initial-state shift has no hole, and is that of the depth of r²SCAN's 1s level, for the metals too. A shift with the hole comes from the cost in total energy of taking an electron from one atom's O 1s, In 3d, Ga 2p or Zn 2p shell and out of the cell, while the valence electrons relax, without spin, and the atoms and the other core electrons are held. That cost less the 1s level's depth is set against its mean over eight O, or two atoms of that metal, drawn at random from the perfect cell, and the difference is added to the initial-state shift. A defect's cell is aligned with the perfect one on the levels of the half of the atoms that lie furthest from the defect. The atoms described are any hydroxyl's O, the nearest metal to any H on metal and, where electrons are trapped, the nearby metal or pair of metals whose spheres gain most s electrons in r²SCAN. Beside an H, those must also match the metals that hold the electrons in our DFT code. If that leaves no O or no metal, the most changed one is added, which is that within 4 Å whose 1s level the defect moves most, up or down. In, Ga and Zn count as bonded to O within 2.65, 2.35 and 2.5 Å, and to H within 2.45, 2.2 and 2.25, and H to O within 1.3.", "film's_making": "The film is modelled by 6 cubic, periodic and stoichiometric cells of 150 atoms, with no surface and no hydrogen of their own. A learned potential cooled each from a melt, at 30 K/ps from 1,900 to 700 K, at no pressure. Most compositions were cooled more slowly, but those like this one then tend to crystallise. 2 more of this film's cells were dropped for beginning to crystallise. r²SCAN relaxed the cells to zero pressure, though a cube keeps a shear stress of about 1 GPa, and aged them: it put a vacancy (neutral, and +2) or a proton at each O, or a hydride beside each metal atom, relaxed, undid that and relaxed again, and kept any form that was over 0.04 eV lower with no O–O or metal–metal bond. A wider search can still find lower ones. A sputtered or ALD film isn't made so, and its structure may differ.", "known_errors": "An initial-state shift can have the wrong sign beside a defect: in our first 450 or so defects, r²SCAN's hole added 0.4 to 1.0 eV at a hydroxyl, and took 0.3 to 1.0 eV from a metal with trapped electrons, 0.2 ± 0.1 from a hydride's metal and 0.1 ± 0.2 from an O beside a vacancy. Beside a charged defect that was alone, with no free carriers, the shifts would be roughly 0.2 eV higher for each positive charge and lower for each negative one, which can be 100% of them, and that isn't added. The few drawn atoms leave the zero of the shifts with a hole unsure by about 0.04 eV, or 8% of a shift of 0.5 eV. In five defects' cells, a cutoff of 600 eV or four k-points moved r²SCAN's shifts by at most 0.01 eV, or 2% of their mean size. Between gases, such shifts were within about 5% of those of PySCF with all electrons, though each metal had only two or three gases. No larger cell was tried, and no second code has repeated a film.", "lab_check": "Against hydroxyls' measured O 1s shifts in eight crystalline hydroxides and oxyhydroxides, r²SCAN's were 14% (0.16 eV) off on average, mostly too small, which passes our bar of 25%. LAK's and HSE06's were 12% off. In amorphous InGaZnO₄, ZnGa₂O₄ and ZnAl₂O₄, seven separations of O 1s from a metal's line, less the same in that metal's own oxide, were 92% (0.23 eV) off in r²SCAN, which misses that bar, though the sources themselves scatter by 0.1 to 0.3 eV. The shifts of metal–metal bonds in GaSe and InSe had the right sign and were 33% too small, but are too few for a test. No shift at a vacancy or a hydride was checked.", "series": "XPS shifts: pairs of H in oxygen vacancies in amorphous In–Zn oxide (In:Zn = 1:5)", "cell": {"name": "cell 3, site 128", "atoms_with_no_defect": "In12 Zn60 O78", "side_Å": 12.24, "film's_density_g/cm³": 5.92}, "charge": "0", "hydrogen_is": "two H on metals", "metals_about_the_vacant_site_in_the_perfect_film": "In2Zn2", "atoms_within_4_Å_of_the_defect_or_described_below,_by_their_numbers_in_this_cell,_xyz_in_Å": "the vacant site: 0.34 0.59 -0.18; H 149: 0.00 0.00 0.00; H 150: -0.59 2.39 -0.73; Zn 48: 0.36 -0.94 1.27; Zn 31: 0.90 2.57 -0.06; In 11: -1.77 1.04 -0.37; O 105: 0.30 3.14 -2.78; O 72: 0.54 4.48 0.15; O 112: 1.48 1.96 1.70; Zn 46: 0.04 4.71 -1.77; O 86: -1.83 1.80 1.58; Zn 56: -1.10 2.10 -3.47; O 99: -1.35 -1.30 2.11; In 2: 2.71 0.26 -1.70; O 100: -1.77 0.47 -2.46; O 118: 0.79 -2.69 0.47; O 107: 2.50 2.25 -1.09; Zn 41: 0.27 -2.53 -1.41; O 80: 1.21 -1.12 -2.42; O 145: 3.17 -0.65 0.15; O 139: -3.66 2.04 -1.30; Zn 44: 2.83 0.40 1.84; Zn 61: -0.99 5.06 1.11; O 76: -1.75 -2.60 -1.09; Zn 19: -0.18 2.46 2.58; O 87: 1.58 -0.75 2.86; O 98: -1.66 5.45 -1.66; Zn 14: -2.54 -2.12 0.67; O 135: -3.36 -0.44 -0.07; Zn 40: -1.96 0.36 2.90; Zn 25: -0.47 -0.59 -3.45; Zn 22: 2.72 -2.55 0.47; Zn 69: -3.36 3.05 1.74; O 109: -2.45 3.45 -3.87; O 146: -2.97 4.80 1.01; In 3: 2.28 3.36 -3.09", "atoms": [{"line": "O 1s of atom 105", "is": "the most changed O within 4 Å", "neighbours_(and_how_many_O_each_metal_has)": "Zn at 1.87 Å (4 O), Zn at 1.89 Å (4 O), In at 2.02 Å (6 O)", "from_the_defect_Å": 2.35, "in_the_perfect_film": "Zn at 1.90 Å (4 O), Zn at 1.90 Å (4 O), In at 2.09 Å (6 O)", "moved_from_there_Å": 0.6, "initial-state_shift_in_r²SCAN_eV": -0.89, "of_which_the_change_from_the_perfect_film_eV": -0.48, "shift_with_the_hole_eV": {"r²SCAN": -0.82, "LAK": -0.83, "HSE06": -0.84}}, {"line": "Zn 2p of atom 48", "is": "the nearest metal to an H on metal", "neighbours": "O at 1.94, 1.97 and 2.01 Å; H at 1.63 Å; nearest metal Zn at 2.86 Å", "from_the_defect_Å": 1.63, "in_the_perfect_film": "O at 1.98, 1.98, 1.99 and 2.00 Å; nearest metal Zn at 2.94 Å", "moved_from_there_Å": 0.27, "initial-state_shift_in_r²SCAN_eV": 0.36, "of_which_the_change_from_the_perfect_film_eV": 0.53, "shift_with_the_hole_eV": {"r²SCAN": 0.03, "LAK": 0.02, "HSE06": 0.0}}, {"line": "Zn 2p of atom 31", "is": "the nearest metal to an H on metal", "neighbours": "O at 1.94, 1.95 and 1.95 Å; H at 1.65 Å; nearest metal Zn at 2.85 Å", "from_the_defect_Å": 1.65, "in_the_perfect_film": "O at 1.95, 1.95, 1.97 and 2.01 Å; nearest metal Zn at 2.81 Å", "moved_from_there_Å": 0.45, "initial-state_shift_in_r²SCAN_eV": 0.21, "of_which_the_change_from_the_perfect_film_eV": 0.36, "shift_with_the_hole_eV": {"r²SCAN": -0.08, "LAK": -0.12, "HSE06": -0.11}}], "other_atoms_within_4_Å": {"columns": "the atom (and its neighbours), its distance from the defect in Å, its initial-state shift in r²SCAN, and the change in that from the perfect film, in eV", "rows": ["In 11 (4 O and 2 H, was 5 O) 1.83 0.09 -0.29", "O 72 (InZn3) 2.53 -0.34 -0.27", "O 112 (Zn4) 2.59 -0.03 0.30", "Zn 46 (4 O) 2.61 -0.52 -0.19", "O 86 (InZn3) 2.69 -0.14 -0.40", "Zn 56 (4 O) 2.80 -0.32 -0.09", "O 99 (Zn4) 2.82 -0.02 -0.11", "In 2 (5 O) 2.83 0.47 0.16", "O 100 (InZn3) 2.85 -0.04 -0.06", "O 118 (Zn4) 2.85 0.00 0.01", "O 107 (In2Zn2) 2.87 0.23 0.27", "Zn 41 (4 O) 2.91 0.06 0.09", "O 80 (InZn3) 2.93 0.60 0.03", "O 145 (InZn3) 3.10 0.55 0.23", "O 139 (InZn3) 3.14 -0.20 -0.17", "Zn 44 (4 O) 3.21 0.23 -0.26", "Zn 61 (4 O) 3.27 -0.28 -0.05", "O 76 (InZn3) 3.32 0.04 0.02", "Zn 19 (4 O) 3.34 -0.15 -0.04", "O 87 (Zn4) 3.36 0.17 0.10", "O 98 (InZn3) 3.36 -0.28 -0.09", "Zn 14 (4 O) 3.38 -0.05 0.07", "O 135 (InZn3) 3.39 0.01 -0.08", "Zn 40 (4 O) 3.52 -0.03 -0.21", "Zn 25 (4 O) 3.53 0.16 -0.03", "Zn 22 (4 O) 3.76 0.14 -0.05", "Zn 69 (4 O) 3.77 -0.43 -0.12", "O 109 (Zn4) 3.79 -0.15 -0.17", "O 146 (InZn3) 3.81 0.10 0.01", "In 3 (6 O) 3.84 -0.51 -0.17"]}, "initial-state_shifts_in_r²SCAN_of_the_cell's_77_O": {"mean_change_from_the_perfect_film_of_the_17_within_4_Å_eV": -0.05, "greatest_eV": {"here": 0.68, "at_the_same_sites_in_the_perfect_film": 0.75}, "number_over_+0.8_eV": {"here": 0, "at_the_same_sites_in_the_perfect_film": 0}}, "mean_seconds_for_one_hole_on_16_vCPUs,_with_the_last_two_starting_from_r²SCAN's_orbitals": {"the start in PBEsol": 183, "r²SCAN": 286, "LAK": 398, "HSE06": 2168}, "run_times": ["r²SCAN ground state, with core levels and field gradients, in VASP, 2 runs (150 to 151 atoms): 383 to 428 s each on 16 vCPUs (AMD EPYC).", "single points with a core hole in r²SCAN, then LAK, then HSE06, in VASP, 3 runs (151 atoms): 2,465 to 3,643 s each on 16 vCPUs (AMD EPYC).", "LAK ground state, with core levels and field gradients, in VASP (151 atoms): 460 s on 16 vCPUs (Intel Xeon).", "HSE06 ground state, with core levels and field gradients, in VASP (151 atoms): 1,945 s on 16 vCPUs (AMD EPYC)."]}